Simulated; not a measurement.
{"formula": "CsNaPtCl6", "space_group": "P312", "property": "spin–orbit splittings at the band edges", "method": {"name": "r²SCAN with spin–orbit coupling", "program": "dft", "known_error": "In our tests on 11 semiconductors with no atom heavier than tellurium, r²SCAN's split-off energies were typically 5% under the measured ones (in Carrier and Wei, arXiv:cond-mat/0403409), while its gaps are usually too narrow, and its spin splittings have had only one test against measurement (Sakano et al., arXiv:1205.3005)."}, "notes": ["The bands, and so the gap, were made self-consistent with spin–orbit coupling, with no atom moved.", "Coordinates of k are in the reciprocal axes of the conventional cell.", "The remaining notes are on the crystal's structure and ground state.", "In our tests on compounds of Rh, Ir, Pd, Pt or Au with oxygen or a halogen, the gap in r²SCAN+rVV10 was typically 30 to 50% narrower than HSE06's, which may itself be too wide.", "With spin–orbit coupling a gap in r²SCAN+rVV10 is usually too narrow, so it needn't be nearer the real one than the gap without."], "structure": {"cell": {"a": 6.681, "c": 7.488}, "sites": [["Cs", "1a", 0, 0, 0], ["Na", "1d", "1/3", "2/3", 0.5], ["Pt", "1f", "2/3", "1/3", 0.5], ["Cl", "6l", 0.3862, 0.0467, 0.6815]], "relaxed_in": "r²SCAN+rVV10", "starting_structure": "a calculated one from the Alexandria database"}, "values": {"r²SCAN_gap_without_the_coupling_eV": 2.53, "r²SCAN_gap_with_the_coupling_eV": 2.38, "valence_top_at": "near k = (0.67, −0.33, 0.17)", "conduction_bottom_at": "near k = (0.67, −0.33, 0.04)", "valence_spin_splitting_meV": 54, "conduction_spin_splitting_meV": 13}, "ground_state": {"method": "r²SCAN+rVV10", "program": "dft", "energy_above_hull_meV_per_atom": 89, "magnetic_order": "none"}, "notes_on_the_results": {"notes": ["Without the coupling, neither edge is a threefold level that lies clear of the other bands, so no split-off energy is given.", "Spins at the valence edge: the band's two branches lie 54 meV apart, with their spins along [0 0 1]. The edge is a valley away from the k-points at which time reversal makes them meet, so it has no linear coefficient. Of such points the band comes nearest to the edge at L, 36 meV lower, near which its branches part by 2αk, with α of 0.12 eV Å along [2 1 0], 0.08 roughly along [0 3 −1], and under 0.05 at right angles to both.", "Spins at the conduction edge: the band's two branches lie 13 meV apart, with their spins along [0 0 1]. The edge is a valley away from the k-points at which time reversal makes them meet, so it has no linear coefficient. Of such points the band comes nearest to the edge at L, 45 meV higher, near which its branches part by 2αk, with α of 0.09 eV Å along [0 2 −3] and next to nothing across it."]}, "run_times": {"this_property": ["r²SCAN single point, 2 runs (9 atoms): 11 s (48 k-points) and 23 s (150 k-points) on 4 vCPUs (Intel Xeon).", "r²SCAN single point with band energies, 3 runs (9 atoms, 48 k-points): from 19 s (bands at 28 k-points) to 25 s (bands at 35 k-points) on 4 vCPUs (Intel Xeon), summing to 63 s.", "r²SCAN+SOC single point with band energies (9 atoms, 48 k-points, with a search for the band edges over many further k-points): 35 s on 16 vCPUs (Intel Xeon).", "Together these used 16 vCPU-minutes."]}}